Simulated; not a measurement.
{"formula": "SrZnO2", "space_group": "P3_121", "property": "second-order optical susceptibility", "method": {"name": "r²SCAN perturbation theory to third order, for the electrons at low frequency with the ions held", "program": "The DFT code, with our own scripts for the figures over directions", "known_error": "In our tests on 17 crystals with gaps over 1.5 eV in r²SCAN, a main entry was typically 15% from the one measured with infrared light and at worst 3 times it, in NaNO₂, and small entries were far rougher."}, "notes": ["The response has local fields but no excitons, and keeps r²SCAN's own gap, which is about 2.8 eV on its k-mesh, though a mesh can miss the band edges.", "d is half of χ⁽²⁾, in Voigt's notation with x along a and z along c. Symmetry, and Kleinman's at low frequency, gives the entries that aren't listed, and all change sign in the inverted crystal.", "A powder's d is Kurtz and Perry's root mean square over orientations, which ignores phase matching. The largest d is a size, without its sign.", "Miller's ratio is the powder's d over the cube of the mean linear susceptibility.", "r²SCAN can make the gap of an oxide of Zn far too narrow and the electrons' response too large, as in our tests it made ZnO's d₃₃ three times what Zu et al. (arXiv:2304.14532) measured.", "The remaining notes are on the crystal's structure and ground state.", "The gap in r²SCAN is typically 20 to 30% too narrow, by our tests."], "structure": {"cell": {"a": 5.681, "c": 6.517}, "sites": [["Sr", "3a", 0.3485, 0, "1/3"], ["Zn", "3b", 0.4061, 0, "5/6"], ["O", "6c", 0.0986, 0.6866, 0.9464]], "relaxed_in": "r²SCAN", "starting_structure": "a calculated one from the Alexandria database"}, "values": {"powder_d_pm_per_V": 2.13, "largest_d_with_pump_and_harmonic_polarised_alike_pm_per_V": 3.09, "light_polarised_for_that_d": "along a", "d_pm_per_V": {"d11": 3.09}, "refractive_indices_for_light_polarised": {"across c": 1.905, "along c": 1.911}, "miller_ratio_pm_per_V": 0.116}, "ground_state": {"method": "r²SCAN", "program": "dft", "energy_above_hull_meV_per_atom": 27, "magnetic_order": "none"}, "notes_on_the_results": {"notes": ["The remaining notes are on the crystal's structure and ground state.", "The crystal lies 27 meV per atom above another structure of this formula, a measured one (COD 1540012) in space group Pnma."]}, "run_times": {"this_property": ["r²SCAN DFPT Raman tensors and χ⁽²⁾ with their ground state (12 atoms, 4×4×4 k-mesh, 5×5×5 k-mesh for the density and further k-points of its own for the field's response): 50 s on 16 vCPUs (AMD EPYC)."]}}